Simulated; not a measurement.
{"formula": "Ca2Sb", "space_group": "P4/nmm", "property": "Bader charges", "method": {"name": "r²SCAN+rVV10, with Bader's analysis of the density", "program": "our DFT code", "known_error": "In our tests on over 100 crystals, our DFT code's and VASP's mean charges of an element differed by 0.01 e in the median, and by about 0.3 e at most, in perchlorates, where our DFT code's match a calculation with all the electrons."}, "notes": ["Sites are numbered by element in the order of the structure's list, and are given only where an element's atoms differ by 0.05 e or more.", "A Bader charge is not an oxidation state: in a salt it's usually smaller, and in an alloy it also counts how the atoms share the space.", "Our own script averages the atoms' charges, and gives any maximum of the density on a bond between two like atoms of a non-metal or metalloid to those atoms.", "Electrons between the atoms, as in an electride, count as an atom's unless the density has a maximum there.", "The values leave out spin–orbit coupling."], "caution": "The crystal's structure or ground state is in some doubt; see the notes after the results.", "structure": {"origin_choice": 2, "cell": {"a": 4.676, "c": 8.452}, "sites": [["Ca", "2a", 0.75, 0.25, 0], ["Ca", "2c", 0.25, 0.25, 0.354], ["Sb", "2c", 0.25, 0.25, 0.7303]], "relaxed_in": "r²SCAN+rVV10", "starting_structure": "a calculated one from the Alexandria database"}, "values": {"mean_charges_e": {"Ca": 1.26, "Sb": -2.25}, "charges_of_unlike_sites_e": {"Ca1": 1.18, "Ca2": 1.34}, "mean_basin_volumes_Å3": {"Ca": 16.8, "Sb": 55.1}, "electrons_outside_the_atoms_per_formula_unit": 0.27}, "ground_state": {"method": "r²SCAN+rVV10", "program": "our DFT code", "energy_above_hull_meV_per_atom": 57, "magnetic_order": "ferromagnetic", "kind_of_order_is_decided_in_this_method": false}, "notes_on_the_results": {"notes": ["The density has maxima away from the nuclei, whose 0.27 electrons per formula unit belong to no atom.", "The basins leave out 4% of the cell, where the density is under 0.001 electrons per bohr³ or belongs to no atom.", "The remaining notes are on the crystal's structure and ground state.", "The crystal lies 57 meV per atom above another structure of this formula, one from the Materials Project in space group I4/mmm.", "The magnetic order is undecided, since the lowest states are too close to rank with confidence. DFT often gives a metal weak moments that the real one lacks, so this one's may not be real."]}, "run_times": {"this_property": ["Our DFT code, r²SCAN+rVV10 single point with Bader charges (6 atoms, 512 k-points, spin-polarised): 60 s on 4 vCPUs (Intel Xeon)."]}}